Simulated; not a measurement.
{"formula": "Cs6Te2Se", "space_group": "Immm", "property": "band gap", "method": {"name": "HSE06, without phonons or spin–orbit coupling, but for the values that name the coupling", "program": "dft", "known_error": "In our tests on 150 semiconductors to which it gave 1 to 4 eV, HSE06 missed the measured gap by 0.3 eV on average, and was up to about 1 eV too narrow in ionic ones."}, "notes": ["The change that spin–orbit coupling makes to the gap is from HSE06 made self-consistent with it.", "In our tests on 16 gaps under 4 eV, HSE06 with the coupling was 0.2 eV narrower than measured on average, and it can be 1 eV narrower in an ionic crystal.", "Coordinates of k are in the reciprocal axes of the conventional cell."], "values": {"band_gap_eV": 2.64, "gap_type": "indirect", "valence_top_at": "zone-boundary point k = (0, 0, 1)", "conduction_bottom_at": "Γ", "least_direct_gap_eV": 2.74, "least_direct_gap_at": "Γ", "band_gap_with_spin_orbit_eV": 2.49, "least_direct_gap_with_spin_orbit_eV": 2.59}, "structure": {"cell": {"a": 6.133, "b": 8.719, "c": 18.391}, "sites": [["Cs", "4g", 0, 0.2657, 0], ["Cs", "8l", 0, 0.2417, 0.3389], ["Te", "4i", 0, 0, 0.1648], ["Se", "2c", 0.5, 0.5, 0]], "relaxed_in": "r²SCAN+rVV10", "starting_structure": "a calculated one from the Alexandria database"}, "ground_state": {"method": "r²SCAN+rVV10", "program": "dft", "energy_above_hull_meV_per_atom": 23, "band_gap_eV": 2.07, "band_gap_with_spin_orbit_eV": 1.94, "magnetic_order": "none"}, "run_times": {"this_property": ["HSE06 single point with band energies (9 atoms, 32 k-points, bands at 6 k-points): 28 s on 32 vCPUs (Intel Xeon).", "HSE06 single point with band energies (9 atoms, 9 k-points, bands at 1 k-point): 7 s on 16 vCPUs (AMD EPYC).", "HSE06+SOC single point with band energies (9 atoms, 9 k-points, bands at 1 k-point): 96 s on 16 vCPUs (Intel Xeon).", "Together these used 42 vCPU-minutes."]}}